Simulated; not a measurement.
{"formula": "La4Mg5Sn6", "space_group": "Cmc2_1", "property": "Mössbauer parameters", "of": {"nucleus": "119Sn"}, "method": {"name": "r²SCAN", "program": "dft", "known_error": "In our tests its isomer shifts missed 27 measured ones by 0.12 mm/s on average, and its splittings were typically a quarter off, and too large for tin(II)."}, "notes": ["The parameters are for atoms at rest. Velocities are for the γ ray of 23.87 keV. The splitting has the sign of eQVzz, for the excited level's tabulated quadrupole moment Q of −132 mb (Stone, IAEA, INDC(NDS)-0833, 2021). A site's number counts its element's sites in the structure's order.", "The isomer shift is against CaSnO₃ or SnO₂, from the density at the nucleus by a straight line that is fitted to the measured shifts of 27 sites. How well it ranks similar crystals hasn't been tested.", "Spin–orbit coupling is left out, which can move the gradients at and beside Sn. In our tests it moved some heavy elements' by next to nothing, and Bi's in Bi₂Se₃ by over half."], "caution": "The crystal's structure or ground state is in some doubt; see the notes after the results.", "structure": {"cell": {"a": 4.782, "b": 21.199, "c": 17.085}, "sites": [["La", "4a", 0, 0.0152, 0], ["La", "4a", 0, 0.033, 0.2626], ["La", "4a", 0, 0.1665, 0.8017], ["La", "4a", 0, 0.1758, 0.4434], ["Mg", "4a", 0, 0.1541, 0.1244], ["Mg", "4a", 0, 0.3025, 0.1207], ["Mg", "4a", 0, 0.3422, 0.7661], ["Mg", "4a", 0, 0.3501, 0.482], ["Mg", "4a", 0, 0.4392, 0.1758], ["Sn", "4a", 0, 0.1123, 0.6186], ["Sn", "4a", 0, 0.224, 0.9809], ["Sn", "4a", 0, 0.2301, 0.2647], ["Sn", "4a", 0, 0.43, 0.627], ["Sn", "4a", 0, 0.4302, 0.9026], ["Sn", "4a", 0, 0.4408, 0.3513]], "relaxed_in": "r²SCAN", "starting_structure": "a calculated one from the Alexandria database"}, "values": {"sites": {"Sn1": {"isomer_shift_mm_per_s": 1.85, "quadrupole_splitting_mm_per_s": 0.69, "Vzz_1e21_V_per_m2": -8.3, "asymmetry": 0.18, "Vzz_axis": "at 81° to its shortest bond (to Mg)"}, "Sn2": {"isomer_shift_mm_per_s": 1.9, "quadrupole_splitting_mm_per_s": -0.55, "Vzz_1e21_V_per_m2": 6.3, "asymmetry": 0.61, "Vzz_axis": "at 52° to its shortest bond (to Mg)"}, "Sn3": {"isomer_shift_mm_per_s": 1.9, "quadrupole_splitting_mm_per_s": -0.68, "Vzz_1e21_V_per_m2": 8.16, "asymmetry": 0.04, "Vzz_axis": "at 58° to its shortest bond (to Mg)"}, "Sn4": {"isomer_shift_mm_per_s": 1.81, "quadrupole_splitting_mm_per_s": -0.31, "Vzz_1e21_V_per_m2": 3.72, "asymmetry": 0.05, "Vzz_axis": "at 12° to its shortest bond (to Mg)"}, "Sn5": {"isomer_shift_mm_per_s": 1.99, "quadrupole_splitting_mm_per_s": -1.36, "Vzz_1e21_V_per_m2": 16.0, "asymmetry": 0.44, "Vzz_axis": "towards a neighbouring Sn"}, "Sn6": {"isomer_shift_mm_per_s": 1.85, "quadrupole_splitting_mm_per_s": -1.07, "Vzz_1e21_V_per_m2": 12.3, "asymmetry": 0.57, "Vzz_axis": "towards a neighbouring Sn"}}, "mean_isomer_shift_mm_per_s": 1.88}, "ground_state": {"method": "r²SCAN", "program": "dft", "energy_above_hull_meV_per_atom": 0, "magnetic_order": "none"}, "notes_on_the_results": {"notes": ["By Löwdin's projections, Sn1's valence shell holds 1.55 s and 3.85 p electrons, of which the p orbital along the axis of Vzz holds 1.24 electrons, and the two across it 1.30 each on average; Sn5's valence shell holds 1.45 s and 3.15 p electrons, of which the p orbital along the axis of Vzz holds 0.87 electrons, and the two across it 1.14 each on average; Sn6's valence shell holds 1.45 s and 3.35 p electrons, of which the p orbital along the axis of Vzz holds 0.94 electrons, and the two across it 1.21 each on average. These counts move charge from anions to cations, so they compare only between sites with like neighbours, and to about 0.03 electron. In our tests such counts followed large changes of a gradient, but not always those of about 10%. In a few test crystals an s electron was worth about +3.6 mm/s of shift, and a p electron −0.4.", "The remaining notes are on the crystal's structure and ground state.", "The ground state's bands, in r²SCAN, touch or overlap only slightly, and that functional can close a real gap."]}, "run_times": {"this_property": ["r²SCAN single point with electric field gradients, 2 runs (30 atoms): 88 s (144 k-points) and 96 s (80 k-points) on 16 vCPUs (Intel Xeon).", "r²SCAN single point (30 atoms, 144 k-points): 3.2 min on 16 vCPUs (Intel Xeon).", "Together these used 1.7 vCPU-hours."]}}